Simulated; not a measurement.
{"formula": "Hf5MnRh4", "space_group": "P4/mmm", "property": "optical response and colour of a metal", "method": {"name": "r²SCAN", "program": "dft", "known_error": "In our tests on 21 metals, its reflectance near 633 nm missed the measured one by 4 percentage points in the median, but by 19 to 28 in copper, TiN and AuAl₂, and in an earlier test by 38 in VN."}, "notes": ["The spectrum is that of independent particles, without local fields or spin–orbit coupling. The free electrons' damping isn't calculated, but taken as 0.1 eV. The transitions between bands are smeared by 0.1 eV, and their lifetimes, which would smooth peaks and dips, are left out.", "A reflectance is a flat surface's at normal incidence, and the colour is that of its mirror reflection in daylight. They and ε are means over polarisations. The film is free-standing and has that mean ε, and the sunlight is AM1.5G. The sphere is far smaller than the wavelength, and a value for a range is a mean over photon energy.", "The lowest plasmon is taken as the first energy at which ε₁ rises through zero with an ε₂ under 2, or under 5 if that zero is sharp. The strongest peak of energy loss can lie far higher. Over 8 eV ε₁ often grazes zero, so the plasmon can be many eV wide, and another zero could have counted. Its energy hasn't been tested against measurement."], "structure": {"cell": {"a": 3.271, "c": 15.781}, "sites": [["Hf", "1a", 0, 0, 0], ["Hf", "2g", 0, 0, 0.2015], ["Hf", "2g", 0, 0, 0.4048], ["Mn", "1d", 0.5, 0.5, 0.5], ["Rh", "2h", 0.5, 0.5, 0.1002], ["Rh", "2h", 0.5, 0.5, 0.2987]], "relaxed_in": "r²SCAN", "starting_structure": "a calculated one from the Alexandria database"}, "values": {"unscreened_plasma_energy_of_free_electrons_eV": 5.14, "least_unscreened_plasma_energy_over_polarisations_eV": 3.03, "polarisation_of_plasmon_and_onset": "across c", "lowest_plasmon_eV": 12.63, "interband_onset_eV": null, "reflectance_percent": {"450 nm": 43, "550 nm": 43, "633 nm": 50, "650 nm": 52}, "permittivity_at_633_nm": {"ε1": -0.62, "ε2": 15}, "interband_ε2": {"0.5 eV": 45, "0.75 eV": 24, "1 eV": 21, "1.25 eV": 19, "1.5 eV": 17, "2 eV": 14, "3 eV": 13, "5 eV": 13}, "plasmonic_quality_−ε1/ε2_at_633_nm": 0.04, "colour_CIELAB": {"L*": 73, "a*": 4, "b*": 2, "C*": 4}, "sunlight_absorbed_by_an_opaque_piece_percent": 43, "daylight_through_a_10_nm_film_percent": 32, "width_of_hyperbolic_range_eV": 0.0, "absorption_of_a_small_sphere_in_water_um2_per_um3": {"400 to 700 nm": 16, "700 to 1350 nm": 6.8}, "mean_interband_ε2_from_800_to_2500_nm": 23}, "ground_state": {"method": "r²SCAN", "program": "dft", "energy_above_hull_meV_per_atom": 49, "magnetic_order": "none"}, "notes_on_the_results": {"notes": ["The free electrons' plasma energy is 5.14 eV (5.9 across c and 3.0 along c). The plasmon is given for light polarised across c, where the crystal conducts best. That polarisation's ε₁ first rises through zero at 2.04 eV, but with an ε₂ of 12 that is too damped to count as a plasmon. The lowest zero that is sharp, or has little loss, is the plasmon at 12.63 eV.", "Up to 8 eV, the mean ε₂ of the transitions between bands has a local peak of 15 at 4.4 eV. For light polarised across c, the ε₂ of the transitions between bands is already over 1 at 0.3 eV, the lowest energy that is looked at, so no onset is given. A clear window, in which it stays under 1 just above the plasmon, is looked for only where the plasmon lies under 5 eV.", "At 633 nm, by axis, ε is −1.4 + 12i across c and 0.88 + 22i along c. Depending on the polarisation, it reflects 48% across c and 54% along c, a contrast of 6 points.", "The absorption of a small sphere of it in water has no strong, clear peak between 0.5 and 5 eV, but rises to 38 μm² per μm³ by 5 eV. The sphere's plasmon needs ε₁ near −3.5 and a small ε₂.", "From 1.51 eV to 2.04 eV, ε₁ is negative for one polarisation and positive for another, and that is the widest of several such stretches. But to count as hyperbolic it has to be larger in size than ε₂ in both, and no such range is 0.05 eV wide. Within that stretch it comes nearest at 1.72 eV, where ε is −4.1 + 16i across c and 5.9 + 21i along c."]}, "run_times": {"this_property": ["r²SCAN single point with independent-particle optics (10 atoms, 507 k-points, 212 bands, k·p interpolation between the k-points): 1.9 min on 4 vCPUs (AMD EPYC)."]}}